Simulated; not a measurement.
{"reaction": "[Fe(H₂O)₆]³⁺ + C₂H₃N₄⁻ ⇌ [Fe(C₂H₄N₄)(OH)(H₂O)₄]²⁺ + H₂O", "what": "Binding of C₂H₃N₄⁻, to give Fe(III) with 1 × 3-amino-1,2,4-triazole, at a net charge of +2", "ligand": {"name": "3-amino-1,2,4-triazole", "as_a_neutral_molecule": "C₂H₄N₄", "SMILES_without_its_movable_protons,_and_with_its_donors_numbered": "c1[n:3]c(N)[n-:1][n:2]1"}, "about": "An equilibrium in water at 25 °C and infinite dilution, of the sort that decides what wet etches, cleans and polishes dissolve and keep in solution. A complex here has one central atom, and is given in its lowest form found, with whatever number of bound waters that has. Ions and ligands are crossed to fill series, so many of these species would really precipitate, polymerise or react further, or form too slowly to be seen, and none of that is considered.", "series": ["Binding of C₂H₃N₄⁻, to give M(III) with 1 × 3-amino-1,2,4-triazole, at a net charge of +2", "Binding of L, with a charge of −1, to give Fe(III) with 1 × L, at a net charge of +2", "Binding of C₂H₃N₄⁻, to give Fe(III) with n × 3-amino-1,2,4-triazole, at a net charge of +3 − n"], "method": {"solvent": "There are two models of the water, both inside a continuum. The fuller one gives each solute 12 explicit outer waters, beyond any that are bound to its centre. The other has no outer waters. The continuum has no hydrogen bonds, and hydrates small or highly charged ions too weakly, so without outer waters a reaction that neutralises charge is often too favourable by many powers of ten.", "structures": "The learned potential OrbMol-v2, with a cheap continuum and corrections from DFT, searched the number of bound waters, the donors, the protons' places, the shape and the conformation. The lowest forms were then relaxed in B3LYP-D4 by PySCF, in C-PCM water with SMD's radii, with def2-SVP on H to F, def2-TZVP on heavier atoms (less the main groups' f functions), and diffuse functions on N, chalcogens and halogens. They were ranked by their free energy in ωB97M-V, the main method, less 8 kJ/mol for each bound water, which is our estimate of its gain from outer waters. The lowest was given outer waters, as were any close second and any likely form with one or two more bound waters, which may last only among outer ones. The lowest of those was then taken, by that method and the potential's vibrations, or by DFT's own where those were in doubt. It's used in every method. The model with no outer waters uses the form from which that cluster was begun, which needn't be its own lowest. Except under its clusters, a species is described below as it is with no outer waters.", "outer_waters": "The learned potential searched about 250 arrangements of the outer waters on that form, and B3LYP-D4 relaxed the whole of the likeliest cluster in which the solute keeps its protons and ligands. Its vibrations are from one-sided differences of DFT's forces, less the potential's estimate of their anharmonic error. A solute X has the chemical potential of X(H₂O)₁₂, less that of (H₂O)₁₂ at a twelfth of the liquid's concentration. One minimum so stands for the liquid's many arrangements. Bound waters may come off as it relaxes, which leaves more than 12 outer ones, and those further ones are subtracted at water's own chemical potential. The solute's conformation isn't searched again among the waters, so it may keep an inner hydrogen bond that they would really open. A free ligand, or an ion with only water's ligands, usually has the mean of two or three independent searches. Any CCSD(T) value with outer waters is ωB97M-V's, plus what CCSD(T) changes in the reaction without them, in which each proton is for this counted as H₃O⁺ less H₂O. There is none if a species has another form among the waters.", "free_energies": "All methods share the terms for nuclear motion: a rigid rotor with B3LYP-D4's unscaled harmonic vibrations, from differences of its forces, with Grimme's free-rotor entropy for modes under about 100 cm⁻¹. Small imaginary wavenumbers, which waters' nearly free turns often give, count as real. The terms include the spin's multiplicity and the symmetry number, which for a complex and its clusters is that of its donors on the nearest ideal polyhedron, halved if it's chiral and its ligand isn't. A linear complex has the whole molecule's, if that is larger. Other forms, conformers and orbital degeneracy aren't counted. Solutes are at 1 mol/L, and water is the pure liquid.", "stand_ins": "So it searched again, with a closed-shell element standing in for the centre, for the forms of [Fe(C₂H₄N₄)(OH)(H₂O)₄]²⁺. DFT relaxed both results with the real element, and the second was taken if it was clearly lower or a new form.", "energies": "Final energies are single points by PySCF, in the def2-TZVPD basis with density fitting, in SMD's continuum of water at 25 °C, with SMD18's radii for Br and I and at least 2 Å for each metal. Elements past Kr have def2's scalar-relativistic core potentials, and there is no other relativity, no spin–orbit coupling and no counterpoise correction. The second continuum is C-PCM, with 1.2 times the van der Waals radii (1.32 Å for H, and at least 2.4 Å for metals) and no surface tensions. The values in a vacuum are on the same structures. There most ions with two or more negative charges don't bind their last electrons, which only the basis holds in. Open shells are unrestricted. Several fillings of the centre's open shell were tried where its levels lie close.", "water": "With outer waters, a water molecule's chemical potential is the step from (H₂O)₁₂ to (H₂O)₁₃, by the means of about 16 searches of each. Without them, it's that of one molecule in the continuum, at 55.34 mol/L.", "properties": "Charges, spins and Wiberg's bond orders are of ωB97M-V's orbitals in SMD, in intrinsic atomic orbitals that are built on the free atoms' Hartree–Fock orbitals. The frontier levels are that calculation's too, where the lowest empty one is often a diffuse state, and the dipole is about the centre of mass.", "tests": "Of 464 species that were searched again with twice the starts, 13 came out over 14 kJ/mol lower with outer waters, which is 2.5 powers of ten in a constant, and 13 as much higher. The largest fall was 25 kJ/mol. Of 925 searches of outer waters on ions that had several, 1 ended over 25 kJ/mol above their middle one, or the lower of two. Such a stray is left out, but wouldn't be noticed in a complex with a ligand, which nearly always has only one. In 189 reactions with no outer waters, ωB97M-V/def2-QZVPPD was 2.9 kJ/mol from the main method on average (4.2% of their free energies' mean size). In 189 reactions with no outer waters, ωB97M-V by Psi4 was 0.9 kJ/mol from the main method on average (1.3% of their free energies' mean size).", "runs": "The runs below include those on rival forms, whose warnings needn't apply to the forms that are used."}, "results": [{"model": "with 12 outer waters", "equation": "[Fe(H₂O)₆]³⁺ + C₂H₃N₄⁻ ⇌ [Fe(C₂H₄N₄)(OH)(H₂O)₄]²⁺ + H₂O", "known_error": "Against 553 binding constants that were measured, or follow from measured constants, ωB97M-V's values with 12 outer waters were 2.5 powers of ten off on average (50% of their mean size), with a mean error of +1.8. The other methods' average misses were: PBE0-D3(BJ) 3.3, r²SCAN-D4 2.9, CCSD(T) 2.5 (on 131). Between like-charged cases that differ only in the ion or the ligand, the 2741 changes were off by 67% of their measured mean size, and 92% of the 1754 of a power of ten or more had the right sign. Within one oxidation state, the 2708 changes were off by 67% of their measured mean size, and 92% of the 1736 of a power of ten or more had the right sign. The check of ωB97M-V, whose marks were 2 powers of ten, 50% and 85%, was missed. For the 270 with a ligand that we class, like this one, as binding by one donor, the mean error was +0.3, with a standard deviation of 1.9. For the 51 with this case's charges, the mean error was +0.3, with a standard deviation of 2.1. For the 19 with this ion, the mean error was +2.4, with a standard deviation of 4.2. Too few have this ligand to give an error for those.", "scatter": "Independent searches of one solute's outer waters scatter by about 6 kJ/mol, which here is a standard deviation of about 1.3 in the value.", "log₁₀ K of binding": {"ωB97M-V": 12.6, "PBE0-D3(BJ)": 12.8, "r²SCAN-D4": 13.3}, "agreement": "The 3 methods agree in sign, and span 0.7, or 6% of ωB97M-V's value. They share the structures and the model of the water, whose errors aren't in that spread."}, {"model": "with no outer waters", "equation": "[Fe(H₂O)₆]³⁺ + C₂H₃N₄⁻ ⇌ [Fe(C₂H₄N₄)(OH)(H₂O)₄]²⁺ + H₂O", "known_error": "Against 553 binding constants that were measured, or follow from measured constants, ωB97M-V's values with no outer waters were 9.3 powers of ten off on average (185% of their mean size), with a mean error of +9.3. The other methods' average misses were: PBE0-D3(BJ) 10.0, r²SCAN-D4 10.1, LC-ωPBE-D3(BJ) 10.4, CCSD(T) 9.1 (on 188). Between like-charged cases that differ only in the ion or the ligand, the 2741 changes were off by 121% of their measured mean size, and 93% of the 1754 of a power of ten or more had the right sign. Within one oxidation state, the 2708 changes were off by 120% of their measured mean size, and 93% of the 1736 of a power of ten or more had the right sign. The check of ωB97M-V, whose marks were 2 powers of ten, 50% and 85%, was missed. For the 270 with a ligand that we class, like this one, as binding by one donor, the mean error was +6.9, with a standard deviation of 5.1. For the 51 with this case's charges, the mean error was +10.5, with a standard deviation of 5.4. For the 19 with this ion, the mean error was +18.2, with a standard deviation of 9.7. Too few have this ligand to give an error for those.", "log₁₀ K of binding": {"ωB97M-V": 27.1, "PBE0-D3(BJ)": 29.6, "r²SCAN-D4": 30.5, "LC-ωPBE-D3(BJ)": 30.3}, "agreement": "The 4 methods agree in sign, and span 3.4, or 13% of ωB97M-V's value. They share the structures and the model of the water, whose errors aren't in that spread.", "in_another_continuum": {"ωB97M-V in C-PCM": 38.1}}], "free_energy's_parts_kJ_per_mol": {"ωB97M-V energy in a vacuum": -1570.3, "ωB97M-V SMD solvation": 1401.0, "B3LYP-D4 nuclear motion, with spin and symmetry": 14.3, "total with no outer waters": -154.9, "ωB97M-V change to the model with outer waters": 82.8, "total with 12 outer waters": -72.1}, "second_search": {"about": "The species were searched again, with twice the starts and other random numbers, and their outer waters once more. The record's other values are the first search's.", "equation": "[Fe(H₂O)₆]³⁺ + C₂H₃N₄⁻ ⇌ [Fe(C₂H₄N₄)(OH)(H₂O)₄]²⁺ + H₂O", "ωB97M-V's log₁₀ K of binding": {"with 12 outer waters": 9.7, "with no outer waters": 26.8}, "ωB97M-V_free_energy_above_the_first_search's_form_with_no_outer_waters_kJ_per_mol": {"[Fe(H₂O)₆]³⁺": -0.8, "C₂H₃N₄⁻": 0.0, "[Fe(C₂H₄N₄)(OH)(H₂O)₄]²⁺": 1.3}}, "species": [{"species": "[Fe(H₂O)₆]³⁺", "spin": "sextet", "spins_tried": ["sextet"], "ωB97M-V_⟨S²⟩": 8.754, "coordination_number": 6, "shape": "octahedral", "bonds_to_the_centre": [{"donor": "H₂O", "B3LYP-D4_lengths_Å": [2.031, 2.032, 2.033, 2.034, 2.035, 2.036], "ωB97M-V_bond_orders": [0.27, 0.26, 0.27, 0.27, 0.27, 0.27]}], "ωB97M-V_charges_e": {"Fe": 2.03, "H₂O, on average": 0.16}, "ωB97M-V_spin_on_the_centre": 4.42, "most_positive_proton": {"on": "O", "ωB97M-V_charge_e": 0.46, "B3LYP-D4_bond_length_Å": 0.974}, "ωB97M-V_levels_eV": {"highest filled": -12.939, "lowest empty": -2.692}, "ωB97M-V_dipole_D": 3.85, "ωB97M-V_SMD_solvation_energy_kJ_per_mol": -1959.8, "B3LYP-D4_zero_point_energy_kJ_per_mol": 389.2, "symmetry_number": 24, "searched": {"relaxations by the learned potential": 264, "constitutions ranked by DFT": 7, "forms that DFT began to relax": 4}, "its_clusters_with_outer_waters": [{"hydrogen_bonds_given_to_the_outer_waters": 12, "hydrogen_bonds_taken_from_them": 2, "ωB97M-V_charge_on_them_e": 1.03, "B3LYP-D4_bonds_to_the_centre_Å": {"H₂O": [2.023, 2.024, 2.038, 2.044, 2.055, 2.057]}, "ωB97M-V_chemical_potential_less_that_with_no_outer_waters_kJ_per_mol": -102.1}, {"hydrogen_bonds_given_to_the_outer_waters": 12, "hydrogen_bonds_taken_from_them": 1, "ωB97M-V_charge_on_them_e": 1.04, "B3LYP-D4_bonds_to_the_centre_Å": {"H₂O": [2.01, 2.022, 2.025, 2.03, 2.066, 2.083]}, "ωB97M-V_chemical_potential_less_that_with_no_outer_waters_kJ_per_mol": -101.3}, {"hydrogen_bonds_given_to_the_outer_waters": 12, "hydrogen_bonds_taken_from_them": 1, "ωB97M-V_charge_on_them_e": 1.06, "B3LYP-D4_bonds_to_the_centre_Å": {"H₂O": [2.021, 2.022, 2.025, 2.046, 2.066, 2.074]}, "ωB97M-V_chemical_potential_less_that_with_no_outer_waters_kJ_per_mol": -102.6}]}, {"species": "C₂H₃N₄⁻", "spin": "singlet", "most_positive_proton": {"on": "N", "ωB97M-V_charge_e": 0.317, "B3LYP-D4_bond_length_Å": 1.018}, "ωB97M-V_most_negative_donor's_charge_e": -0.63, "ωB97M-V_levels_eV": {"highest filled": -7.702, "lowest empty": 1.416}, "ωB97M-V_dipole_D": 4.7, "ωB97M-V_SMD_solvation_energy_kJ_per_mol": -287.4, "B3LYP-D4_zero_point_energy_kJ_per_mol": 166.2, "symmetry_number": 1, "searched": {"relaxations by the learned potential": 132, "constitutions ranked by DFT": 1, "forms that DFT began to relax": 2}, "its_clusters_with_outer_waters": [{"hydrogen_bonds_given_to_the_outer_waters": 1, "hydrogen_bonds_taken_from_them": 5, "ωB97M-V_charge_on_them_e": -0.44, "ωB97M-V_chemical_potential_less_that_with_no_outer_waters_kJ_per_mol": -9.5}, {"hydrogen_bonds_given_to_the_outer_waters": 2, "hydrogen_bonds_taken_from_them": 5, "ωB97M-V_charge_on_them_e": -0.41, "ωB97M-V_chemical_potential_less_that_with_no_outer_waters_kJ_per_mol": -6.8}, {"hydrogen_bonds_given_to_the_outer_waters": 2, "hydrogen_bonds_taken_from_them": 6, "ωB97M-V_charge_on_them_e": -0.43, "ωB97M-V_chemical_potential_less_that_with_no_outer_waters_kJ_per_mol": -11.6}]}, {"species": "[Fe(C₂H₄N₄)(OH)(H₂O)₄]²⁺", "spin": "sextet", "spins_tried": ["sextet"], "ωB97M-V_⟨S²⟩": 8.757, "coordination_number": 6, "shape": "octahedral", "opposite_each_other": ["H₂O and H₂O", "H₂O and OH", "H₂O and ring N (like atom 1) of C₂H₄N₄"], "bonds_to_the_centre": [{"donor": "ring N (like atom 1) of C₂H₄N₄", "B3LYP-D4_lengths_Å": [2.056], "ωB97M-V_bond_orders": [0.33]}, {"donor": "OH", "B3LYP-D4_lengths_Å": [1.844], "ωB97M-V_bond_orders": [0.65]}, {"donor": "H₂O", "B3LYP-D4_lengths_Å": [2.118, 2.119, 2.131, 2.157], "ωB97M-V_bond_orders": [0.21, 0.21, 0.19, 0.17]}], "ωB97M-V_charges_e": {"Fe": 1.89, "C₂H₄N₄": 0.24, "H₂O, on average": 0.1, "OH": -0.55}, "ωB97M-V_spin_on_the_centre": 4.3, "the_ligands'_movable_protons_are_on": {"ring N (like atom 3)": 1}, "most_positive_proton": {"on": "O", "ωB97M-V_charge_e": 0.445, "B3LYP-D4_bond_length_Å": 0.972}, "ωB97M-V_levels_eV": {"highest filled": -9.23, "lowest empty": -1.493}, "ωB97M-V_dipole_D": 2.85, "ωB97M-V_SMD_solvation_energy_kJ_per_mol": -815.4, "B3LYP-D4_zero_point_energy_kJ_per_mol": 497.3, "symmetry_number": 1, "searched": {"relaxations by the learned potential": 528, "constitutions ranked by DFT": 96, "forms that DFT began to relax": 19}, "B3LYP-D4_harmonic_wavenumbers_cm⁻¹": "13 43 49 100 107 115 124 132 146 160 166 178 182 190 198 213 242 263 274 308 310 342 342 360 432 453 457 460 525 548 559 593 609 619 645 657 658 751 756 806 878 982 1045 1091 1109 1145 1275 1389 1483 1540 1559 1574 1576 1582 1605 1681 3284 3395 3434 3582 3651 3733 3734 3736 3786 3789 3809 3809 3812", "B3LYP-D4_atoms_Å": "Fe 0.000 0.000 0.000; C 2.155 3.189 1.474; N 0.961 3.558 2.037; C 0.052 2.613 1.674; N -1.240 2.601 1.998; N 0.692 1.705 0.918; N 2.016 2.085 0.803; H 3.075 3.758 1.589; H -1.620 3.296 2.632; H -1.797 1.794 1.706; O -0.493 0.979 -1.812; O -1.695 0.092 0.720; O 0.771 -1.303 1.482; O 1.992 -0.032 -0.826; O -0.301 -1.777 -1.137; H 0.783 4.380 2.613; H -1.169 1.674 -1.733; H 0.252 1.380 -2.291; H -2.438 -0.407 0.344; H 1.715 -1.198 1.689; H 0.303 -1.277 2.334; H 2.507 -0.847 -0.706; H 2.471 0.689 -0.348; H -0.071 -1.723 -2.080; H 0.139 -2.575 -0.799", "its_clusters_with_outer_waters": [{"hydrogen_bonds_given_to_the_outer_waters": 8, "hydrogen_bonds_taken_from_them": 2, "ωB97M-V_charge_on_them_e": 0.54, "B3LYP-D4_bonds_to_the_centre_Å": {"ring N (like atom 1) of C₂H₄N₄": [2.086], "OH": [1.9], "H₂O": [2.035, 2.074, 2.1, 2.201]}, "ωB97M-V_chemical_potential_less_that_with_no_outer_waters_kJ_per_mol": -37.6}], "the_first_cluster's_B3LYP-D4_atoms_Å": "Fe 0.000 0.000 0.000; C 1.890 3.677 0.434; N 0.823 3.972 1.237; C 0.027 2.870 1.225; N -1.139 2.740 1.866; N 0.602 1.948 0.439; N 1.780 2.475 -0.053; H 2.709 4.368 0.244; H -1.432 3.437 2.543; H -1.589 1.822 1.832; O -0.977 0.636 -1.746; O -1.632 0.047 0.972; O 1.031 -0.702 1.608; O 1.873 0.061 -1.154; O -0.182 -1.949 -0.687; H 0.647 4.861 1.754; H -1.778 0.080 -1.960; H -0.401 0.565 -2.547; H -2.433 0.170 0.438; H 1.996 -0.543 1.760; H 0.818 -1.592 2.016; H 2.571 -0.587 -0.863; H 2.222 0.964 -0.946; H -0.417 -2.043 -1.648; H 0.595 -2.565 -0.554; O -0.630 -2.325 -3.343; H -0.042 -3.120 -3.361; H -0.081 -1.576 -3.661; O -2.930 -1.080 -2.395; H -3.542 -0.795 -3.091; H -2.291 -1.679 -2.838; O 3.640 -0.704 2.273; H 4.122 0.064 2.614; H 3.449 -1.294 3.050; O 1.853 -3.634 -0.533; H 2.632 -3.053 -0.368; H 1.755 -4.238 0.236; O 0.840 0.018 -3.686; H 1.463 0.021 -2.924; H 1.241 0.564 -4.379; O 1.200 -5.281 1.595; H 1.862 -5.767 2.112; H 0.548 -5.948 1.327; O -2.137 -2.026 2.664; H -1.972 -1.274 2.035; H -2.764 -2.602 2.202; O 1.057 -4.466 -3.043; H 1.438 -4.216 -2.168; H 1.812 -4.508 -3.648; O 0.272 6.310 2.649; H 0.952 6.562 3.294; H 0.163 7.095 2.089; O 3.733 -1.675 -0.251; H 4.608 -1.705 -0.668; H 3.871 -1.358 0.675; O 0.413 -2.931 2.862; H 0.572 -3.784 2.401; H -0.562 -2.754 2.845; O 2.802 -2.418 4.195; H 2.687 -2.047 5.083; H 1.890 -2.584 3.864"}], "run_times": ["a search by a learned potential (OrbMol-v2, with a cheap continuum), with single points by B3LYP-D4 in C-PCM water in PySCF, 3 runs (3 to 22 atoms): 18 to 140 s each on 8 vCPUs (AMD EPYC, Intel Xeon).", "relaxation of the likeliest forms by B3LYP-D4 in C-PCM water, in PySCF, 2 runs (22 atoms): 554 to 664 s each on 8 vCPUs (AMD EPYC).", "a search by a learned potential (OrbMol-v2, with a cheap continuum), with single points and forces by B3LYP-D4 in C-PCM water in PySCF, 3 runs (22 to 28 atoms): 166 to 1,486 s each on 8 vCPUs (AMD EPYC, Intel Xeon).", "relaxation of the likeliest forms by B3LYP-D4 in C-PCM water, in PySCF, 3 runs (3 to 9 atoms): 17 to 46 s each on 4 vCPUs (AMD EPYC).", "vibrations by B3LYP-D4 in C-PCM water, in PySCF, 3 runs (3 to 9 atoms): 5 to 106 s each on 4 vCPUs (AMD EPYC, Intel Xeon).", "def2-TZVPD single points in PySCF, in four functionals in SMD water, and in ωB97M-V also in C-PCM and a vacuum, 24 runs (3 to 25 atoms): 11 to 2,287 s each on 4 vCPUs (AMD EPYC, Intel Xeon).", "vibrations by B3LYP-D4 in C-PCM water, in PySCF, 4 runs (19 to 25 atoms): 285 to 944 s each on 16 vCPUs (AMD EPYC, Intel Xeon).", "a search of outer waters by a learned potential (OrbMol-v2, with a cheap continuum), 10 runs (45 to 61 atoms): 540 to 1,375 s each on 32 vCPUs (AMD EPYC, Intel Xeon).", "relaxation with outer waters by B3LYP-D4 in C-PCM water, in PySCF, 8 runs (45 to 55 atoms): 296 to 1,444 s each on 16 vCPUs (AMD EPYC, Intel Xeon).", "vibrations with outer waters by B3LYP-D4 in C-PCM water, in PySCF, 26 runs (45 to 61 atoms): 1,395 to 3,168 s each on 32 vCPUs (AMD EPYC, Intel Xeon).", "def2-TZVPD single points in PySCF, in three functionals in SMD water, 8 runs (45 to 55 atoms): 493 to 2,578 s each on 16 vCPUs (AMD EPYC, Intel Xeon).", "relaxation of the likeliest forms by B3LYP-D4 in C-PCM water, in PySCF, 6 runs (25 atoms): 124 to 1,880 s each on 16 vCPUs (AMD EPYC).", "a search by a learned potential (OrbMol-v2, with a cheap continuum and a closed-shell stand-in for the centre), with single points and forces by B3LYP-D4 in C-PCM water in PySCF (25 atoms): 2,046 s on 8 vCPUs (Intel Xeon).", "relaxation with outer waters by B3LYP-D4 in C-PCM water, in PySCF, 2 runs (61 atoms): 1,189 to 1,368 s each on 32 vCPUs (AMD EPYC).", "def2-TZVPD single points in PySCF, in three functionals in SMD water, 2 runs (61 atoms): 1,450 to 1,811 s each on 32 vCPUs (AMD EPYC).", "a search by a learned potential (OrbMol-v2, with a cheap continuum), with single points and forces by B3LYP-D4 in C-PCM water in PySCF, 5 runs (9 to 28 atoms): 81 to 1,936 s each on 16 vCPUs (AMD EPYC).", "a search by a learned potential (OrbMol-v2, with a cheap continuum and a closed-shell stand-in for the centre), with single points and forces by B3LYP-D4 in C-PCM water in PySCF (25 atoms): 1,571 s on 16 vCPUs (AMD EPYC)."]}